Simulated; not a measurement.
{"formula": "BaCuScS3", "space_group": "Cmcm", "property": "phonon spectrum", "method": {"name": "harmonic phonons by finite displacements in r²SCAN", "program": "The DFT code for the forces and phonopy 4.13 for the interpolation, with our own scripts for the force constants and sums", "known_error": "In our tests of r²SCAN on insulators without moments, the highest optical frequency at Γ, without any longitudinal shift, was typically 1.3% from the measured one (91 crystals) and the entropy at 298 K 1.2% (62), with nine in ten within about 6 and 4%, but one soft polar mode was 30% too low."}, "notes": ["The force constants are from frozen waves at 6 distinct wavevectors, on a superlattice that is at least 7 Å across.", "The LO–TO splitting is from Born charges and ε∞ found by perturbation theory with r²SCAN.", "The optical frequencies at Γ are without the shift of the longitudinal modes.", "On a superlattice under 10 Å across the displacements may be off by 5% or more, since it has few of the long waves on which they rest.", "The sums over the modes are given whether or not the crystal survives to each temperature, and leave out anharmonicity and thermal expansion.", "An instability between the calculated wavevectors could be missed, as could a weak one to a uniform strain.", "The Debye temperature is that of a Debye spectrum with the same mean frequency, and can lie far from the usual one, which rests on the sound waves.", "The dispersion's lines are in the reciprocal axes of the conventional cell, and run from Γ up to the wave that doubles the primitive cell. A point with * is interpolated, which is least sure for the lowest branches, and can make a real mode imaginary. At ζ = 0 the longitudinal modes have their shift for that direction. On a superlattice under 10 Å across, a low mode with * can be off by half or more, as one was in our test of HfVGe.", "Wavevectors q are in the reciprocal axes of the conventional cell. After ≡ comes the shortest equivalent one.", "The remaining notes are on the crystal's structure and ground state.", "r²SCAN puts Cu's and Ag's filled d levels too high, so such a compound's gap is typically 0.6 to 1.1 eV too narrow, and can close."], "values": {"has_imaginary_modes": false, "highest_frequency_cm-1": 348, "optical_frequencies_at_gamma_cm-1": [65, 72, 74, 86, 91, 94, 102, 103, 112, 115, 118, 135, 139, 144, 184, 188, 194, 196, 216, 229, 236, 240, 260, 264, 268, 273, 279, 280, 281, 296, 310, 310, 316], "highest_longitudinal_frequency_at_gamma_cm-1": 348, "frequencies_at_zone_boundary_cm-1": {"q = (0, 0, 1/2)": [41, 41, 46, 46, 72, 72, 92, 92, 102, 102, 103, 103, 116, 116, 143, 143, 172, 172, 186, 186, 195, 195, 241, 241, 253, 253, 271, 271, 274, 274, 297, 297, 302, 302, 340, 340], "q = (1, 0, 0) ≡ (0, 1, 0)": [48, 61, 65, 68, 71, 72, 78, 89, 95, 100, 101, 104, 111, 117, 139, 141, 145, 188, 190, 190, 193, 218, 228, 237, 238, 268, 268, 270, 273, 274, 277, 305, 306, 308, 313, 328], "q = (1/2, 1/2, 0)": [58, 60, 75, 80, 96, 104, 105, 108, 108, 110, 123, 127, 134, 142, 145, 201, 201, 202, 204, 214, 214, 221, 229, 239, 241, 259, 260, 261, 275, 276, 279, 281, 282, 302, 308, 315], "q = (1, 0, 1/2) ≡ (0, 1, 1/2)": [58, 58, 71, 71, 80, 80, 82, 82, 99, 99, 102, 102, 104, 104, 142, 142, 177, 177, 189, 189, 192, 192, 241, 241, 248, 248, 268, 268, 271, 271, 301, 301, 312, 312, 325, 325], "q = (1/2, 1/2, 1/2)": [59, 59, 77, 77, 102, 102, 105, 105, 108, 108, 124, 124, 143, 143, 184, 184, 201, 201, 208, 208, 211, 211, 230, 230, 245, 245, 268, 268, 270, 270, 282, 282, 299, 299, 312, 312]}, "dispersion_cm-1": {"(ζ, 0, 0)": {"ζ = 0": [0, 0, 0, 65, 73, 74, 87, 93, 94, 102, 103, 112, 115, 118, 135, 139, 144, 184, 194, 196, 215, 229, 236, 240, 260, 264, 265, 268, 279, 280, 281, 296, 310, 310, 316, 316], "ζ = 1/2*": [59, 59, 77, 78, 95, 104, 105, 107, 108, 111, 124, 126, 134, 142, 145, 201, 201, 203, 203, 214, 215, 221, 229, 239, 240, 258, 260, 261, 276, 276, 276, 281, 284, 302, 308, 315], "ζ = 1": [48, 61, 65, 68, 71, 72, 78, 89, 95, 100, 101, 104, 111, 117, 139, 141, 145, 188, 190, 190, 193, 218, 228, 237, 238, 268, 268, 270, 273, 274, 277, 305, 306, 308, 313, 328]}, "(0, ζ, 0)": {"ζ = 0": [0, 0, 0, 65, 73, 74, 87, 91, 94, 102, 103, 112, 115, 129, 135, 139, 169, 184, 188, 194, 196, 216, 229, 236, 240, 260, 264, 268, 273, 280, 281, 296, 310, 310, 316, 328], "ζ = 1/2*": [29, 39, 58, 68, 71, 74, 75, 88, 90, 102, 103, 108, 112, 127, 139, 141, 157, 186, 188, 193, 195, 217, 228, 237, 239, 263, 266, 268, 273, 275, 281, 301, 309, 309, 313, 328], "ζ = 1": [48, 61, 65, 68, 71, 72, 78, 89, 95, 100, 101, 104, 111, 117, 139, 141, 145, 188, 190, 190, 193, 218, 228, 237, 238, 268, 268, 270, 273, 274, 277, 305, 306, 308, 313, 328]}, "(0, 0, ζ)": {"ζ = 0": [0, 0, 0, 65, 73, 78, 87, 91, 94, 102, 103, 112, 115, 118, 136, 144, 146, 184, 188, 194, 196, 215, 229, 240, 257, 264, 268, 273, 279, 280, 281, 292, 310, 310, 316, 348], "ζ = 1/4*": [20, 25, 43, 60, 62, 83, 89, 92, 93, 102, 103, 110, 115, 118, 140, 144, 150, 185, 187, 195, 196, 202, 233, 243, 251, 266, 268, 269, 272, 278, 292, 294, 303, 308, 328, 346], "ζ = 1/2": [41, 41, 46, 46, 72, 72, 92, 92, 102, 102, 103, 103, 116, 116, 143, 143, 172, 172, 186, 186, 195, 195, 241, 241, 253, 253, 271, 271, 274, 274, 297, 297, 302, 302, 340, 340]}}, "density_of_states": {"bin_width_cm-1": 20, "percent_of_modes": [0, 0, 4, 8, 7, 13, 3, 7, 2, 6, 9, 7, 6, 10, 7, 8, 1, 0]}, "mean_frequency_cm-1": 186, "mean_frequency_by_element_cm-1": {"Ba": 86, "Cu": 127, "Sc": 194, "S": 236}, "debye_temperature_of_the_mean_frequency_K": 357, "widest_gap_cm-1": 0, "zero_point_energy_meV_per_atom": 34.6, "vibrational_free_energy_meV_per_atom": {"50 K": 34, "100 K": 31, "200 K": 13, "298 K": -15, "600 K": -143, "1000 K": -372}, "vibrational_entropy_J_per_K_mol_atoms": {"50 K": 3.2, "100 K": 10.3, "200 K": 22.9, "298 K": 31.8, "600 K": 48.5, "1000 K": 61.1}, "isochoric_heat_capacity_J_per_K_mol_atoms": {"50 K": 6.5, "100 K": 14.4, "200 K": 21.1, "298 K": 23.1, "600 K": 24.5, "1000 K": 24.8}, "isochoric_specific_heat_at_298_K_J_per_g_K": 0.405, "mean_on_site_force_constant_N_per_m": {"Ba": 70, "Cu": 74, "Sc": 111, "S": 113}, "rms_displacement_along_one_axis_at_298_K_Å": {"Ba": 0.1, "Cu": 0.106, "Sc": 0.086, "S": 0.086}, "rms_displacement_along_one_axis_at_0_K_Å": {"Ba": 0.04, "Cu": 0.05, "Sc": 0.047, "S": 0.05}, "rms_displacement_by_axis_at_298_K_Å": {"Ba": {"a": 0.083, "b": 0.095, "c": 0.119}, "Cu": {"a": 0.112, "b": 0.106, "c": 0.1}, "Sc": {"a": 0.086, "b": 0.092, "c": 0.081}, "S": {"a": 0.085, "b": 0.088, "c": 0.084}}}, "structure": {"cell": {"a": 3.894, "b": 13.446, "c": 9.804}, "sites": [["Ba", "4c", 0, 0.256, 0.25], ["Cu", "4c", 0, 0.5329, 0.25], ["Sc", "4a", 0, 0, 0], ["S", "4c", 0, 0.9375, 0.25], ["S", "8f", 0, 0.3732, 0.5544]], "relaxed_in": "r²SCAN", "starting_structure": "a calculated one from the Materials Project"}, "ground_state": {"method": "r²SCAN", "program": "dft", "energy_above_hull_meV_per_atom": 0, "magnetic_order": "none"}, "notes_on_the_results": {"notes": ["The zone's boundary is listed only where a wave doubles the cell. The softest mode there has 49% of its kinetic energy on Ba, 24% on S and 17% on Cu, and moves the atoms mostly along b. Ba moves furthest.", "The spectrum has no gap wider than 6 cm⁻¹."]}, "run_times": {"this_property": ["r²SCAN single point, 15 runs (12 atoms, 96 k-points): 19 to 37 s each on 4 vCPUs (AMD EPYC), summing to 8.8 min.", "r²SCAN single point, 40 runs (24 atoms, 48 k-points): 18 to 40 s each on 16 vCPUs (AMD EPYC), summing to 20 min.", "r²SCAN DFPT permittivity and Born charges with their ground state (12 atoms, 96 k-points, further k-points of its own for the field's response): 29 s on 16 vCPUs (AMD EPYC).", "phonopy, phonon spectrum and thermal properties from given force constants (12 atoms): 3 s on 4 vCPUs (AMD EPYC).", "phonopy, phonon density of states from given force constants (12 atoms): 2 s on 4 vCPUs (AMD EPYC).", "phonopy, phonon dispersion from given force constants (12 atoms): 2 s on 4 vCPUs (AMD EPYC).", "Together these used 6.1 vCPU-hours."]}}